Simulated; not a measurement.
{"formula": "MoRu3", "space_group": "P6_3/mmc", "property": "Bader charges", "method": {"name": "r²SCAN, with Bader's analysis of the density", "program": "our DFT code", "known_error": "In our tests on over 100 crystals, our DFT code's and VASP's mean charges of an element differed by 0.01 e in the median, and by about 0.3 e at most, in perchlorates, where our DFT code's match a calculation with all the electrons."}, "notes": ["A Bader charge is not an oxidation state: in a salt it's usually smaller, and in an alloy it also counts how the atoms share the space.", "Our own script averages the atoms' charges, and gives any maximum of the density on a bond between two like atoms of a non-metal or metalloid to those atoms.", "Electrons between the atoms, as in an electride, count as an atom's unless the density has a maximum there."], "values": {"mean_charges_e": {"Mo": 0.83, "Ru": -0.28}, "mean_basin_volumes_Å3": {"Mo": 12.6, "Ru": 14.4}}, "structure": {"cell": {"a": 5.462, "c": 4.325}, "sites": [["Mo", "2c", "1/3", "2/3", 0.25], ["Ru", "6h", 0.8333, 0.6666, 0.25]], "relaxed_in": "r²SCAN", "starting_structure": "a calculated one from the Materials Project"}, "ground_state": {"method": "r²SCAN", "program": "our DFT code", "energy_above_hull_meV_per_atom": 0, "magnetic_order": "none"}, "run_times": {"this_property": ["Our DFT code, r²SCAN single point with Bader charges (8 atoms, 972 k-points): 18 s on 4 vCPUs (AMD EPYC)."]}}